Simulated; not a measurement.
{"material": "amorphous SiO₂/largely crystalline HfO₂ with an oxide layer of U, at 3.6×10¹⁴ cations/cm²", "family": "thinner and thicker dipole layers between amorphous silica and largely crystalline hafnia", "design": {"dopant": "U", "codopant": null, "share": 50, "cations": 4}, "added_cations_1e14_per_cm2": {"U": 3.63}, "method": "Learned potentials made this structure. NEP89 quenched the two films, and PET-MAD relaxed them, and then, with every mass set to 25 u, melted the middle of the stack at 5000 K, held it at 3200 K for 4.5 ps, cooled it to 1400 K in 9 ps and then to 100 K, and relaxed it. r²SCAN at 500 eV (PAW, Γ point, dipole correction) then relaxed it for up to 12 steps, towards 0.12 eV/Å. Atoms tagged 0 stayed where the potentials put them, and those tagged 2 moved as one body. The undoped stacks' and crystalline oxides' values were calculated beforehand in the DFT code, with the same PAW files. A threshold shift is the vacuum step of a blank, which is the same stack with a layer of HfO₂, less this stack's. The blank's layer has as many cations as this one. What HSE06 adds to the blank is taken from a blank with eight. No cell was tested for whether bonds still join the silica to the hafnia.", "check_against_measurements": "At this dose the method failed its check. With La, Al and Y, mean shifts from the blank were 0.165 V off, where predicting no shift gives 0.166, though the three came out in the measured order. From the stack with no layer, which wasn't the check's zero, they were 0.05 V off. The measured values were interpolated or scaled from other doses, and the other elements and quantities are unchecked at this one. No measured shift was compared for U.", "limits": "There is no silicon channel, gate metal or fixed charge, and the layer was put at the interface by hand. The potentials have no explicit long-range electrostatics. PET-MAD's energies favour large dipoles more than r²SCAN's do, so it probably exaggerates differences between layers. The slab's free faces can set its gap. The melt's height is fixed by an assumed volume for each oxide, which the added thickness mostly repeats.", "note": "This is one small glass. Its step scatters from glass to glass by 0.6 to 1.2 V, depending on the layer, so only the mean of many is a prediction. A state's shares are as the DFT code divides it among the atoms, and another division would give other shares.", "zero_of_the_shifts": "The blank only adds HfO₂ to HfO₂, which should shift nothing, yet its vacuum step lies 0.21 ± 0.05 V from that of the stack with no layer, for an unknown cause. So the zero of these shifts is unsure by about that much, and those from the blank were mostly more negative than the measured ones.", "threshold_shift_of_all_cells_V": {"mean": -0.295, "standard_error": 0.068, "cells": 122, "mean_from_the_stack_with_no_layer": -0.094}, "r2SCAN": {"vacuum_step_hafnia_less_silica_eV": -1.361, "slab_gap_eV": 1.373, "highest_filled_state_shares": {"Si": 0.0, "O": 0.95, "Hf": 0.04, "U": 0.0}, "lowest_empty_state_shares": {"Si": 0.0, "O": 0.08, "Hf": 0.0, "U": 0.92}, "threshold_shift_V": 0.2, "largest_force_left_eV_per_angstrom": 2.107, "dopants": {"U": {"effective_coordination_number": 3.96, "oxygen_bond_angstrom": 1.972, "share_of_its_oxygens_on_Si": 0.26, "share_of_its_oxygens_on_Hf": 0.63}}, "Si_O_Si_bridges": 44, "oxygens_on_one_Si": 8, "O_O_bonds": 0}, "structure_from_the_learned_potentials": {"cell_angstrom": [10.5, 10.5, 29.0], "elements": "Si Si O O Si O O Si O Si Si Si O O O O Si Si O O O O Si O O O O O Si O Si O O O O O Si O Si O Si O O O O O O O O O Si O Si Si Si Si O Si O O O O O Si Si O O O O O O Si O Hf O Hf O O O O O O O O O Hf O Hf Hf O O O O O O Hf Hf O Hf Hf O O O O O O Hf Hf O Hf Hf Hf O O Hf O Hf O O Hf O Hf O O Hf Hf O Hf O O O O O O Hf O O O O Hf O Hf O O U U O O O O U O U O O O O O O O", "tags": "0110000100011010001011010101101001010110101110000001011100011110110101012221211111212112122112121111211222211121222122222222121122211122112211111111111111111111", "positions_angstrom": [[4.136, 7.156, 6.519], [7.142, 10.073, 12.376], [7.639, 3.561, 11.326], [8.192, 3.64, 8.837], [0.783, 10.255, 6.171], [3.46, 0.611, 9.203], [5.888, 6.121, 8.738], [4.088, 6.474, 11.838], [10.328, 5.417, 8.116], [1.398, 2.364, 6.665], [1.23, 7.497, 6.09], [5.067, 6.585, 14.701], [8.158, 9.459, 11.226], [1.045, 3.868, 6.241], [2.747, 2.807, 10.399], [9.166, 0.664, 9.036], [3.33, 0.616, 7.596], [4.938, 7.411, 9.134], [5.11, 6.551, 13.071], [4.761, 0.127, 7.056], [5.809, 3.298, 13.063], [8.759, 4.993, 13.686], [5.347, 4.935, 7.716], [3.288, 0.632, 11.867], [4.253, 4.158, 8.625], [5.533, 9.773, 12.215], [7.31, 9.97, 7.272], [1.284, 6.538, 10.119], [9.202, 8.223, 11.061], [4.71, 5.647, 6.4], [8.844, 3.751, 10.301], [0.608, 2.029, 8.046], [0.932, 1.259, 5.536], [1.123, 0.706, 10.297], [3.703, 7.352, 8.078], [4.005, 4.969, 11.209], [5.804, 9.42, 7.34], [5.307, 2.686, 10.6], [9.328, 5.738, 12.396], [8.168, 1.87, 6.891], [10.492, 1.49, 9.454], [9.794, 10.191, 6.767], [7.581, 9.666, 13.856], [7.133, 1.185, 12.068], [2.668, 7.128, 12.257], [0.265, 6.257, 5.647], [1.03, 7.616, 7.72], [5.348, 8.243, 6.272], [2.071, 10.156, 7.189], [5.714, 8.797, 8.844], [7.937, 3.423, 7.264], [10.026, 2.673, 10.422], [8.584, 0.428, 7.514], [2.667, 1.177, 10.489], [4.084, 3.706, 10.194], [1.18, 7.081, 11.669], [6.418, 3.913, 7.087], [10.377, 4.962, 6.554], [2.784, 7.264, 5.662], [4.604, 7.44, 10.67], [0.256, 8.444, 11.607], [9.447, 5.106, 10.878], [0.435, 6.122, 15.74], [0.256, 6.779, 8.885], [4.303, 0.019, 12.972], [8.528, 7.113, 12.047], [2.973, 2.084, 6.966], [9.485, 7.657, 9.519], [0.846, 8.879, 5.32], [0.401, 6.077, 12.668], [8.918, 4.305, 6.309], [6.462, 2.595, 11.734], [3.482, 0.268, 23.616], [10.101, 7.265, 22.152], [5.968, 2.016, 21.852], [2.517, 5.638, 19.489], [5.965, 5.515, 21.86], [1.857, 7.203, 20.5], [0.68, 5.438, 18.729], [4.389, 4.42, 19.6], [5.781, 5.185, 15.159], [9.978, 0.296, 20.09], [0.716, 9.014, 21.86], [10.194, 3.558, 20.094], [0.714, 5.516, 21.866], [9.079, 9.05, 19.312], [7.412, 10.379, 19.831], [2.188, 2.017, 23.244], [5.81, 9.081, 19.304], [8.73, 3.764, 23.621], [8.691, 2.021, 21.657], [8.448, 7.286, 15.585], [2.867, 3.226, 14.884], [3.444, 2.023, 21.66], [4.928, 0.287, 20.118], [10.101, 3.766, 22.149], [3.734, 1.329, 18.844], [5.066, 7.487, 20.074], [9.136, 5.448, 15.624], [0.514, 1.829, 19.332], [5.966, 9.015, 21.857], [0.439, 8.876, 18.556], [2.282, 2.874, 18.776], [3.442, 9.014, 21.664], [3.479, 3.765, 23.619], [8.688, 5.515, 21.664], [2.187, 5.514, 23.249], [2.188, 8.797, 19.435], [0.552, 1.635, 17.313], [7.468, 1.847, 19.893], [2.187, 9.014, 23.248], [8.99, 1.936, 16.492], [8.73, 0.268, 23.611], [8.728, 7.266, 23.622], [7.436, 9.014, 23.245], [7.433, 4.042, 19.816], [10.104, 0.266, 22.144], [6.289, 3.764, 23.67], [3.439, 5.515, 21.662], [7.438, 2.017, 23.241], [3.479, 7.265, 23.617], [4.854, 0.266, 22.146], [6.291, 0.268, 23.67], [1.039, 3.764, 23.676], [2.105, 6.767, 16.415], [7.436, 5.514, 23.247], [8.793, 0.029, 16.234], [9.307, 5.278, 19.35], [1.041, 0.267, 23.67], [1.038, 7.268, 23.68], [6.288, 7.266, 23.673], [3.259, 1.183, 16.876], [4.719, 3.306, 16.759], [4.074, 9.563, 18.231], [4.85, 3.765, 22.145], [8.69, 9.012, 21.662], [8.803, 2.043, 18.457], [5.823, 2.313, 18.795], [0.716, 2.017, 21.857], [4.851, 7.263, 22.146], [2.107, 0.432, 19.602], [7.558, 8.993, 15.761], [7.458, 8.636, 18.057], [2.629, 4.893, 17.152], [4.057, 9.714, 15.996], [6.014, 4.437, 18.352], [8.398, 5.05, 17.56], [7.271, 2.753, 15.766], [4.772, 1.133, 14.11], [3.543, 9.487, 13.956], [5.315, 3.102, 14.964], [2.353, 8.88, 16.189], [1.889, 3.111, 16.539], [5.722, 6.121, 17.785], [2.874, 7.207, 18.25], [9.354, 7.199, 19.979], [3.503, 6.56, 15.106], [10.252, 3.449, 15.821], [5.64, 7.967, 15.37], [5.812, 10.345, 16.304]]}, "structure_after_r2SCAN": {"cell_angstrom": [10.5, 10.5, 29.0], "elements": "Si Si O O Si O O Si O Si Si Si O O O O Si Si O O O O Si O O O O O Si O Si O O O O O Si O Si O Si O O O O O O O O O Si O Si Si Si Si O Si O O O O O Si Si O O O O O O Si O Hf O Hf O O O O O O O O O Hf O Hf Hf O O O O O O Hf Hf O Hf Hf O O O O O O Hf Hf O Hf Hf Hf O O Hf O Hf O O Hf O Hf O O Hf Hf O Hf O O O O O O Hf O O O O Hf O Hf O O U U O O O O U O U O O O O O O O", "tags": "0110000100011010001011010101101001010110101110000001011100011110110101012221211111212112122112121111211222211121222122222222121122211122112211111111111111111111", "positions_angstrom": [[4.136, 7.156, 6.519], [7.014, 9.925, 12.347], [7.659, 3.379, 11.317], [8.192, 3.64, 8.837], [0.783, 10.255, 6.171], [3.46, 0.611, 9.203], [5.888, 6.121, 8.738], [4.086, 6.383, 11.82], [10.328, 5.417, 8.116], [1.398, 2.364, 6.665], [1.23, 7.497, 6.09], [4.987, 6.12, 14.649], [8.122, 9.372, 11.261], [1.045, 3.868, 6.241], [2.729, 2.773, 10.39], [9.166, 0.664, 9.036], [3.33, 0.616, 7.596], [4.938, 7.411, 9.134], [5.118, 6.401, 13.054], [4.761, 0.127, 7.056], [5.704, 3.254, 12.928], [8.724, 4.799, 13.608], [5.347, 4.935, 7.716], [3.194, 0.576, 11.85], [4.253, 4.158, 8.625], [5.411, 9.67, 12.098], [7.31, 9.97, 7.272], [1.279, 6.501, 10.12], [9.198, 8.157, 11.101], [4.71, 5.647, 6.4], [8.839, 3.697, 10.298], [0.608, 2.029, 8.046], [0.932, 1.259, 5.536], [1.098, 0.657, 10.269], [3.703, 7.352, 8.078], [4.0, 4.888, 11.195], [5.804, 9.42, 7.34], [5.304, 2.602, 10.511], [9.319, 5.651, 12.4], [8.168, 1.87, 6.891], [10.493, 1.48, 9.439], [9.794, 10.191, 6.767], [7.304, 9.392, 13.829], [7.023, 1.054, 12.107], [2.668, 7.022, 12.279], [0.265, 6.257, 5.647], [1.03, 7.616, 7.72], [5.348, 8.243, 6.272], [2.071, 10.156, 7.189], [5.714, 8.797, 8.844], [7.937, 3.423, 7.264], [10.063, 2.671, 10.414], [8.584, 0.428, 7.514], [2.628, 1.147, 10.466], [4.078, 3.647, 10.161], [1.177, 6.999, 11.681], [6.418, 3.913, 7.087], [10.377, 4.962, 6.554], [2.784, 7.264, 5.662], [4.59, 7.38, 10.672], [0.251, 8.365, 11.659], [9.379, 5.075, 10.868], [0.144, 5.589, 15.723], [0.256, 6.779, 8.885], [4.215, -0.088, 12.901], [8.541, 7.049, 12.103], [2.973, 2.084, 6.966], [9.488, 7.635, 9.548], [0.846, 8.879, 5.32], [0.4, 5.97, 12.667], [8.918, 4.305, 6.309], [6.427, 2.473, 11.671], [2.86, -0.459, 23.475], [9.48, 6.539, 22.012], [5.346, 1.29, 21.712], [1.985, 4.962, 19.246], [5.344, 4.788, 21.719], [1.346, 6.51, 20.271], [0.146, 4.677, 18.583], [3.771, 3.521, 19.642], [6.014, 4.936, 15.123], [9.255, -0.318, 19.948], [0.095, 8.287, 21.719], [9.52, 2.816, 19.966], [0.092, 4.79, 21.725], [8.495, 8.377, 19.22], [6.776, 9.707, 19.709], [1.567, 1.29, 23.104], [5.247, 8.336, 19.216], [8.109, 3.038, 23.48], [8.069, 1.294, 21.516], [8.162, 6.894, 15.534], [2.401, 2.638, 15.001], [2.822, 1.296, 21.52], [4.212, -0.523, 19.971], [9.48, 3.039, 22.009], [3.223, 1.095, 19.126], [4.605, 6.613, 19.895], [8.753, 5.04, 15.596], [-0.079, 1.115, 19.208], [5.345, 8.288, 21.716], [-0.149, 8.312, 18.482], [1.556, 2.403, 18.828], [2.821, 8.287, 21.523], [2.858, 3.039, 23.478], [8.067, 4.788, 21.523], [1.566, 4.788, 23.108], [1.627, 8.149, 19.251], [0.11, 0.947, 17.188], [6.977, 1.14, 19.708], [1.566, 8.288, 23.107], [8.623, 1.367, 16.302], [8.109, -0.458, 23.47], [8.107, 6.539, 23.482], [6.815, 8.287, 23.104], [6.85, 3.395, 19.74], [9.483, -0.461, 22.003], [5.667, 3.038, 23.53], [2.817, 4.788, 21.522], [6.817, 1.29, 23.1], [2.857, 6.538, 23.477], [4.233, -0.46, 22.005], [5.67, -0.459, 23.53], [0.417, 3.037, 23.536], [1.946, 6.032, 16.093], [6.815, 4.788, 23.107], [8.471, -0.584, 16.28], [8.852, 4.631, 19.268], [0.42, -0.46, 23.53], [0.417, 6.541, 23.539], [5.667, 6.54, 23.532], [2.953, 0.829, 17.15], [4.839, 2.849, 16.599], [3.676, 8.653, 17.973], [4.229, 3.039, 22.004], [8.069, 8.285, 21.522], [8.218, 1.49, 18.207], [5.28, 1.687, 18.817], [0.095, 1.291, 21.716], [4.23, 6.537, 22.006], [1.558, -0.184, 19.433], [7.184, 8.558, 15.69], [6.9, 7.967, 17.962], [2.327, 4.25, 17.131], [3.72, 9.281, 15.991], [5.504, 4.03, 18.515], [7.817, 4.621, 17.559], [7.142, 2.264, 15.283], [4.712, 1.069, 13.97], [3.459, 9.4, 13.905], [5.222, 2.929, 14.797], [2.2, 8.134, 15.809], [1.453, 2.462, 16.557], [4.686, 5.303, 17.662], [2.172, 6.598, 17.988], [8.876, 6.531, 19.882], [3.506, 5.517, 14.906], [9.9, 2.95, 15.837], [5.222, 7.526, 15.438], [5.463, 9.964, 16.215]]}, "run_times": ["melt and quench of 2 cells with the learned potential PET-MAD, 64 runs (160 atoms): 1,976 to 4,891 s each on 4 vCPUs (AMD EPYC, Intel Xeon).", "r²SCAN relaxation, 128 runs (160 atoms): 357 to 4,882 s each on 16 vCPUs (AMD EPYC, Intel Xeon).", "HSE06 single point, 4 runs (160 atoms): 571 to 777 s each on 16 vCPUs (AMD EPYC)."]}